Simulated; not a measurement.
{"material": "amorphous SiO₂/largely crystalline HfO₂ with an oxide layer of 75% Nb and 25% Dy", "family": "dipole layers between amorphous silica and largely crystalline hafnia", "design": {"dopant": "Dy", "codopant": "Nb", "share": 75}, "added_cations_1e14_per_cm2": {"Dy": 1.81, "Nb": 5.44}, "method": "Learned potentials made this structure. NEP89 quenched the two films, and PET-MAD relaxed them, and then, with every mass set to 25 u, melted the middle of the stack at 5000 K, held it at 3200 K for 4.5 ps, cooled it to 1400 K in 9 ps and then to 100 K, and relaxed it. r²SCAN in our DFT code at 500 eV (PAW, Γ point, dipole correction) then relaxed it for up to 12 steps, towards 0.12 eV/Å. Atoms tagged 0 stayed where the potentials put them, and those tagged 2 moved as one body. The undoped stacks' and crystalline oxides' values were calculated beforehand in our DFT code, with the same PAW files. A threshold shift is the vacuum step of a blank, which is the same stack with a layer of HfO₂, less this stack's. The learned potential is poor for open 4f shells, so it melted Y in place of Dy, and only the DFT relaxation tells the two apart. There Dy is trivalent, with its 4f electrons held in the core, so their levels are left out of the gap.", "check_against_measurements": "This method missed its check: for six elements, differences between mean shifts were 0.32 V off, where 0.25 was allowed and predicting no change gives 0.44. That supports a large change's direction, and not its size. The other quantities are unchecked. Measured with Dy alone, in other stacks: about −0.25 V from a 1 nm cap, of which an unknown share reached the interface (Van Elshocht et al., Journal of Vacuum Science and Technology B 27, 209, 2009). No measured shift was compared for Nb.", "limits": "There is no silicon channel, gate metal or fixed charge, and the layer was put at the interface by hand. The potentials have no explicit long-range electrostatics. PET-MAD's energies favour large dipoles more than r²SCAN's do, so it probably exaggerates differences between layers. The slab's free faces can set its gap. The melt's height is fixed by an assumed volume for each oxide, which the added thickness mostly repeats.", "note": "This is one small glass. Its step scatters from glass to glass by 0.6 to 1.2 V, depending on the layer, so only the mean of many is a prediction. A state's shares are as our DFT code divides it among the atoms, and another division would give other shares.", "caution": "Some of these results are doubtful; see the notes after them.", "zero_of_the_shifts": "The blank only adds HfO₂ to HfO₂, which should shift nothing, yet its vacuum step lies 0.26 ± 0.05 V from that of the stack with no layer, for an unknown cause. So the zero of these shifts is unsure by about that much, and those from the blank were mostly more negative than the measured ones. This layer's mean shift is negative from the blank and positive from the stack with no layer, so the calculation doesn't show which way it moves a threshold.", "threshold_shift_of_all_cells_V": {"mean": -0.151, "standard_error": 0.07, "cells": 128, "mean_from_the_stack_with_no_layer": 0.113}, "r2SCAN": {"vacuum_step_hafnia_less_silica_eV": -0.884, "slab_gap_eV": 2.702, "highest_filled_state_shares": {"O": 0.95, "Si": 0.0, "Hf": 0.05, "Nb": 0.0, "Dy": 0.0}, "lowest_empty_state_shares": {"O": 0.29, "Si": 0.01, "Hf": 0.01, "Nb": 0.68, "Dy": 0.0}, "threshold_shift_V": -0.957, "largest_force_left_eV_per_angstrom": 0.081, "dopants": {"Dy": {"effective_coordination_number": 4.94, "oxygen_bond_angstrom": 2.212, "share_of_its_oxygens_on_Si": 0.2, "share_of_its_oxygens_on_Hf": 0.6}, "Nb": {"effective_coordination_number": 4.67, "oxygen_bond_angstrom": 1.916, "share_of_its_oxygens_on_Si": 0.27, "share_of_its_oxygens_on_Hf": 0.45}}, "Si_O_Si_bridges": 44, "oxygens_on_one_Si": 8, "O_O_bonds": 0}, "structure_from_the_learned_potentials": {"cell_angstrom": [10.5, 10.5, 30.0], "elements": "O Si O Si O O Si Si O Si O Si O O O O Si O O O O Si Si O O O Si O O O O O Si O O O O Si O O O O Si O O Si Si Si O O O Si O O Si O O O O O O Si Si O O O O O Si Si Si Si O Hf O O Hf O O O Hf Hf O O O Hf O Hf O Hf O O Hf O O O O Hf O O O O O Hf Hf O O Hf Hf O O Hf Hf O Hf O O Hf O O O O O O O O Hf O Hf O Hf O O O O O O Hf O O O Hf Hf Hf O O O O O O Nb Nb Dy Nb Nb O O O Nb O O Nb O O Dy O O O O O", "tags": "00111000011111000101011110011001010101110110101111110011011000000000001111222222211212111121222212111111212122222222212111122221112212121111211111111111111111111111111111", "positions_angstrom": [[10.264, 2.8, 5.546], [2.263, 7.018, 7.091], [3.336, 4.411, 12.834], [6.828, 1.228, 12.188], [4.095, 6.516, 10.823], [3.798, 2.827, 8.336], [10.419, 5.594, 7.586], [8.931, 3.667, 6.055], [3.517, 6.931, 6.088], [5.132, 5.271, 10.936], [4.174, 1.091, 10.106], [3.688, 2.615, 9.908], [8.54, 3.757, 12.161], [5.076, 9.309, 10.825], [2.628, 7.058, 8.671], [5.298, 7.05, 7.912], [6.586, 6.3, 8.504], [6.046, 0.011, 12.934], [7.691, 7.498, 8.569], [8.641, 6.598, 10.845], [1.378, 5.684, 6.908], [1.605, 1.581, 11.678], [5.626, 9.051, 12.343], [9.221, 2.403, 10.03], [0.951, 0.223, 11.062], [4.754, 1.205, 6.394], [3.985, 2.627, 6.731], [6.643, 0.955, 10.585], [0.783, 4.964, 13.417], [5.816, 10.239, 8.365], [1.142, 0.468, 6.177], [6.916, 8.106, 12.072], [9.658, 3.0, 8.616], [4.664, 8.326, 13.398], [2.437, 2.69, 6.183], [2.528, 6.849, 13.243], [10.167, 6.987, 8.363], [7.566, 6.656, 12.067], [4.603, 3.794, 10.589], [6.212, 2.626, 12.801], [7.506, 3.908, 5.269], [1.912, 8.372, 10.664], [5.437, 0.113, 9.913], [3.308, 9.922, 7.487], [0.295, 2.385, 12.235], [5.055, 7.336, 6.324], [0.812, 9.446, 10.1], [9.071, 7.484, 9.495], [6.316, 5.627, 9.904], [8.45, 1.202, 12.296], [9.784, 8.808, 10.113], [2.116, 5.417, 12.597], [1.452, 8.335, 6.583], [1.031, 9.946, 8.583], [2.581, 6.941, 10.282], [2.2, 2.589, 10.518], [5.306, 8.948, 6.101], [1.721, 5.764, 11.03], [6.243, 5.472, 12.236], [5.923, 6.235, 5.459], [10.247, 4.506, 8.769], [1.723, 9.815, 7.161], [6.281, 4.722, 6.03], [6.855, 5.044, 7.519], [4.933, 3.802, 6.102], [8.547, 2.899, 7.438], [9.44, 5.187, 6.365], [0.447, 2.175, 8.031], [0.943, 2.064, 6.462], [4.836, 10.209, 7.059], [3.593, 7.464, 14.271], [9.306, 2.422, 11.648], [9.369, 5.47, 18.969], [0.43, 9.378, 19.462], [0.58, 6.44, 24.668], [0.574, 8.882, 24.729], [9.329, 2.494, 24.306], [2.325, 6.49, 22.709], [4.075, 6.439, 24.666], [2.326, 1.242, 22.725], [2.325, 7.736, 24.298], [5.339, 6.656, 16.979], [7.357, 0.543, 17.128], [9.326, 9.214, 22.916], [7.658, 5.565, 20.952], [5.828, 2.494, 24.307], [4.148, 0.01, 21.105], [5.669, 1.551, 20.66], [10.279, 6.372, 15.673], [2.39, 6.292, 20.523], [5.823, 6.494, 22.708], [3.978, 2.509, 20.39], [0.579, 5.077, 23.191], [2.326, 3.96, 22.91], [7.577, 8.882, 24.731], [0.577, 3.639, 24.726], [2.35, 0.648, 16.052], [9.326, 7.738, 24.299], [0.517, 5.229, 21.035], [8.998, 8.381, 19.714], [6.262, 3.852, 15.041], [3.7, 7.739, 20.075], [4.025, 5.3, 21.133], [9.49, 6.651, 20.586], [4.077, 10.329, 23.207], [10.262, 9.228, 14.989], [9.329, 6.49, 22.712], [0.514, 4.052, 19.173], [7.578, 10.33, 23.209], [5.828, 3.965, 22.912], [7.578, 1.197, 24.684], [2.327, 2.492, 24.307], [0.576, 10.329, 23.208], [9.33, 3.96, 22.908], [7.58, 5.076, 23.188], [0.58, 1.195, 24.684], [4.075, 8.88, 24.727], [9.3, 1.589, 20.585], [4.078, 1.194, 24.683], [5.713, 0.452, 18.988], [0.98, 8.824, 17.54], [7.256, 2.832, 20.596], [4.766, 1.803, 15.875], [5.828, 9.218, 22.92], [7.58, 3.639, 24.722], [5.827, 1.246, 22.725], [5.826, 7.736, 24.298], [0.165, 3.825, 16.959], [7.619, 9.798, 18.948], [9.491, 0.31, 19.032], [4.076, 5.076, 23.19], [2.326, 9.215, 22.916], [7.628, 0.221, 20.91], [9.328, 1.241, 22.726], [4.638, 8.39, 17.456], [7.575, 6.442, 24.662], [7.784, 1.564, 14.945], [2.366, 1.392, 20.542], [0.514, 0.092, 21.099], [9.219, 2.972, 19.097], [4.076, 3.637, 24.723], [7.642, 4.28, 19.226], [4.311, 9.414, 19.179], [8.626, 7.596, 15.459], [2.027, 5.309, 18.869], [7.069, 6.732, 16.158], [4.254, 6.407, 15.293], [2.685, 1.351, 12.829], [1.846, 3.28, 15.23], [8.934, 4.02, 14.758], [0.12, 4.644, 15.171], [1.357, 9.52, 15.92], [3.794, 2.684, 14.012], [8.601, 0.001, 15.696], [7.36, 4.207, 13.602], [6.02, 5.628, 18.608], [1.772, 2.378, 18.416], [0.821, 7.716, 20.484], [1.267, 2.127, 16.66], [2.678, 8.507, 15.134], [2.378, 10.3, 19.22], [6.473, 2.154, 16.296], [6.717, 3.246, 17.733], [8.561, 8.933, 17.021], [5.654, 6.658, 20.531], [6.23, 8.533, 19.616], [0.685, 2.602, 20.678], [8.124, 6.222, 13.541], [7.842, 9.236, 14.56], [10.298, 0.963, 16.288]]}, "structure_after_r2SCAN": {"cell_angstrom": [10.5, 10.5, 30.0], "elements": "O Si O Si O O Si Si O Si O Si O O O O Si O O O O Si Si O O O Si O O O O O Si O O O O Si O O O O Si O O Si Si Si O O O Si O O Si O O O O O O Si Si O O O O O Si Si Si Si O Hf O O Hf O O O Hf Hf O O O Hf O Hf O Hf O O Hf O O O O Hf O O O O O Hf Hf O O Hf Hf O O Hf Hf O Hf O O Hf O O O O O O O O Hf O Hf O Hf O O O O O O Hf O O O Hf Hf Hf O O O O O O Nb Nb Dy Nb Nb O O O Nb O O Nb O O Dy O O O O O", "tags": "00111000011111000101011110011001010101110110101111110011011000000000001111222222211212111121222212111111212122222222212111122221112212121111211111111111111111111111111111", "positions_angstrom": [[10.264, 2.8, 5.546], [2.263, 7.018, 7.091], [3.392, 4.512, 12.816], [6.809, 1.287, 12.175], [4.106, 6.558, 10.81], [3.798, 2.827, 8.336], [10.419, 5.594, 7.586], [8.931, 3.667, 6.055], [3.517, 6.931, 6.088], [5.115, 5.291, 10.944], [4.149, 1.1, 10.101], [3.676, 2.63, 9.909], [8.537, 3.796, 12.132], [5.076, 9.34, 10.806], [2.628, 7.058, 8.671], [5.298, 7.05, 7.912], [6.586, 6.3, 8.504], [6.03, 0.063, 12.909], [7.691, 7.498, 8.569], [8.632, 6.621, 10.837], [1.378, 5.684, 6.908], [1.589, 1.61, 11.672], [5.625, 9.101, 12.323], [9.22, 2.402, 10.026], [0.95, 0.243, 11.06], [4.754, 1.205, 6.394], [3.985, 2.627, 6.731], [6.621, 1.015, 10.57], [0.805, 5.004, 13.384], [5.816, 10.239, 8.365], [1.142, 0.468, 6.177], [6.917, 8.158, 12.048], [9.658, 3.0, 8.616], [4.657, 8.379, 13.367], [2.437, 2.69, 6.183], [2.499, 6.933, 13.21], [10.167, 6.987, 8.363], [7.546, 6.701, 12.049], [4.592, 3.809, 10.583], [6.204, 2.681, 12.796], [7.506, 3.908, 5.269], [1.914, 8.396, 10.657], [5.43, 0.146, 9.904], [3.308, 9.922, 7.487], [0.278, 2.401, 12.235], [5.055, 7.336, 6.324], [0.809, 9.464, 10.103], [9.072, 7.498, 9.49], [6.301, 5.622, 9.898], [8.429, 1.238, 12.292], [9.786, 8.821, 10.106], [2.134, 5.479, 12.584], [1.452, 8.335, 6.583], [1.031, 9.946, 8.583], [2.59, 6.969, 10.278], [2.184, 2.614, 10.51], [5.306, 8.948, 6.101], [1.735, 5.787, 11.011], [6.227, 5.529, 12.232], [5.923, 6.235, 5.459], [10.247, 4.506, 8.769], [1.723, 9.815, 7.161], [6.281, 4.722, 6.03], [6.855, 5.044, 7.519], [4.933, 3.802, 6.102], [8.547, 2.899, 7.438], [9.44, 5.187, 6.365], [0.447, 2.175, 8.031], [0.943, 2.064, 6.462], [4.836, 10.209, 7.059], [3.537, 7.588, 14.239], [9.292, 2.451, 11.643], [9.333, 5.665, 18.894], [0.395, 9.573, 19.383], [0.531, 6.653, 24.596], [0.526, 9.095, 24.657], [9.281, 2.707, 24.234], [2.277, 6.702, 22.637], [4.027, 6.652, 24.594], [2.278, 1.455, 22.653], [2.277, 7.948, 24.226], [5.309, 6.852, 16.929], [7.362, 0.652, 17.083], [9.277, 9.427, 22.844], [7.615, 5.769, 20.88], [5.78, 2.707, 24.235], [4.108, 0.21, 21.02], [5.622, 1.751, 20.588], [10.265, 6.47, 15.603], [2.346, 6.494, 20.446], [5.774, 6.706, 22.636], [3.937, 2.712, 20.338], [0.53, 5.29, 23.119], [2.278, 4.173, 22.838], [7.529, 9.095, 24.659], [0.528, 3.852, 24.654], [2.406, 0.816, 16.041], [9.278, 7.951, 24.227], [0.472, 5.429, 20.96], [8.951, 8.576, 19.654], [6.289, 3.958, 15.027], [3.646, 7.924, 19.942], [3.975, 5.515, 21.058], [9.446, 6.847, 20.513], [4.028, 10.542, 23.135], [10.256, 9.359, 14.912], [9.281, 6.703, 22.64], [0.479, 4.245, 19.123], [7.529, 10.543, 23.137], [5.78, 4.178, 22.84], [7.529, 1.41, 24.612], [2.279, 2.705, 24.235], [0.528, 10.542, 23.136], [9.282, 4.173, 22.836], [7.532, 5.289, 23.116], [0.532, 1.408, 24.612], [4.026, 9.093, 24.655], [9.276, 1.778, 20.521], [4.029, 1.407, 24.611], [5.67, 0.671, 18.898], [0.982, 8.984, 17.461], [7.208, 3.034, 20.535], [4.774, 1.936, 15.858], [5.779, 9.431, 22.848], [7.532, 3.852, 24.65], [5.779, 1.459, 22.653], [5.777, 7.949, 24.226], [0.166, 3.937, 16.919], [7.577, 9.985, 18.917], [9.46, 0.503, 18.96], [4.028, 5.289, 23.118], [2.277, 9.428, 22.844], [7.587, 0.42, 20.836], [9.279, 1.454, 22.654], [4.66, 8.612, 17.365], [7.526, 6.655, 24.59], [7.803, 1.688, 14.942], [2.334, 1.586, 20.478], [0.473, 0.286, 21.021], [9.188, 3.166, 19.049], [4.028, 3.85, 24.651], [7.609, 4.474, 19.175], [4.268, 9.618, 19.088], [8.625, 7.716, 15.407], [1.984, 5.497, 18.794], [7.023, 6.909, 16.07], [4.172, 6.549, 15.295], [2.666, 1.405, 12.831], [1.891, 3.408, 15.22], [8.946, 4.1, 14.721], [0.125, 4.746, 15.134], [1.337, 9.717, 15.858], [3.775, 2.749, 14.007], [8.626, 0.101, 15.644], [7.371, 4.269, 13.583], [6.011, 5.832, 18.542], [1.785, 2.544, 18.402], [0.773, 7.912, 20.398], [1.302, 2.258, 16.652], [2.632, 8.685, 15.035], [2.332, 10.491, 19.148], [6.475, 2.257, 16.301], [6.69, 3.4, 17.698], [8.578, 9.054, 16.952], [5.606, 6.855, 20.465], [6.164, 8.757, 19.591], [0.651, 2.8, 20.626], [8.119, 6.285, 13.515], [7.852, 9.36, 14.5], [10.378, 1.025, 16.238]]}, "notes_on_the_results": {"known_limit": "Where our DFT code holds a lanthanide's 4f shell in the core, it uses pslibrary's PAW files with an added f projector. That projector was set by agreement with VASP, so a repeat in VASP isn't wholly independent. "}, "run_times": ["melt and quench of 2 cells with the learned potential PET-MAD, 64 runs (170 atoms): 2,602 to 6,623 s each on 4 vCPUs (AMD EPYC, Intel Xeon).", "r²SCAN relaxation in our DFT code, 128 runs (170 atoms): 112 to 731 s each on 16 vCPUs (AMD EPYC, Intel Xeon).", "HSE06 single point in our DFT code, 4 runs (170 atoms): 587 to 910 s each on 16 vCPUs (AMD EPYC, Intel Xeon)."]}